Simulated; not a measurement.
{"formula": "BaSrPtAu", "space_group": "P3m1", "property": "Mössbauer parameters", "of": {"nucleus": "197Au"}, "method": {"name": "r²SCAN", "program": "dft", "known_error": "Those of linear gold(I) were 11 to 38% too small, and those of square-planar gold(III) up to 1.9 mm/s off, most of all where the measured one is near zero."}, "notes": ["Spin–orbit coupling is left out, which can move the gradients at and beside Pt and Au. In our tests it moved some heavy elements' by next to nothing, and Bi's in Bi₂Se₃ by over half.", "The line was fitted to shifts from −1.47 to +2.45 mm/s, so one outside that range may be further off."], "structure": {"cell": {"a": 5.077, "c": 5.518}, "sites": [["Ba", "1a", 0, 0, 0], ["Sr", "1b", "1/3", "2/3", 0.4659], ["Pt", "1c", "2/3", "1/3", 0.2359], ["Au", "1c", "2/3", "1/3", 0.728]], "relaxed_in": "r²SCAN", "starting_structure": "a calculated one from the Alexandria database"}, "values": {"sites": {"Au": {"isomer_shift_mm_per_s": null, "quadrupole_splitting_mm_per_s": -5.14, "Vzz_1e21_V_per_m2": -48.5, "asymmetry": 0, "Vzz_axis": "along c (towards a neighbouring Pt)"}}}, "ground_state": {"method": "r²SCAN", "program": "dft", "energy_above_hull_meV_per_atom": 43, "magnetic_order": "none"}, "notes_on_the_results": {"notes": ["The parameters are for atoms at rest. Velocities are for the γ ray of 77.3 keV. The splitting has the sign of eQVzz, for the ground level's tabulated quadrupole moment Q of +547 mb (Stone, IAEA, INDC(NDS)-0833, 2021).", "At Au the isomer shift comes out as +6.23 mm/s.", "By Löwdin's projections in the DFT code, Au's d orbitals hold 9.66 electrons, and dxy + dx²−y² − (dxz + dyz)/2 − dz² is +0.05, with z along the axis of Vzz. These counts move charge from anions to cations, so they compare only between sites with like neighbours, and to about 0.03 electron. A positive imbalance makes Vzz more positive, but uneven p orbitals, which aren't counted, often outweigh it.", "The isomer shift is against a source in Pt, from the density at the nucleus by a straight line that is fitted to the measured shifts of 12 sites. It misses those by nearly a fifth of their range, so the shift isn't given as a value."]}, "run_times": {"this_property": ["r²SCAN single point with electric field gradients (4 atoms, 9,216 k-points): 2.4 min on 4 vCPUs (Intel Xeon).", "r²SCAN single point with electric field gradients on a coarser k-mesh as a check (4 atoms, 3,840 k-points): 1.8 min on 4 vCPUs (Intel Xeon).", "r²SCAN single point (4 atoms, 1,764 k-points): 45 s on 4 vCPUs (AMD EPYC).", "Together these used 20 vCPU-minutes."]}}